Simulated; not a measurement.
{"formula": "CoPtCl6", "space_group": "C2/c", "property": "magnetic ordering temperature, exchange couplings and magnons", "method": {"name": "r²SCAN+U+rVV10 (U = 2.3 eV on Co) fit to collinear orders' energies, with a classical Monte Carlo", "program": "The DFT code and UppASD 6.0.2", "known_error": "On oxides and fluorides with a U it was mostly too low, and came within a quarter of the measured ordering temperature for 7 of 9 in our first test but only 1 of 11 in a second, where it gave 0.1 to 2 times the measured one, and it was far too high for a ferromagnetic iodide."}, "notes": ["These values belong to the calculated collinear order, which may well not be the real one, and another order would have others.", "The couplings are from the energies of collinear orders, with the relaxed crystal held. 15 runs were made, in cells of up to 32 atoms. The k-meshes have 15 to 30 points.", "The model leaves out anisotropy, which can hold a collinear order against a small gain.", "The Curie–Weiss temperature is much rougher than an ordering temperature, and can have the wrong sign where couplings compete.", "A coupling's neighbours are the number of such pairs that an atom of its first site has, on average.", "With the same couplings, quantum spins S would have mean-field and Curie–Weiss temperatures (S + 1)/S times as large as these classical ones.", "With a U the couplings and magnons may still be too strong. Classical spins order too low, which can hide that in the temperature.", "The values leave out spin–orbit coupling.", "The remaining notes are on the crystal's structure and ground state.", "The crystal's structure is within 0.1 Å of space group P-31c.", "In our tests on five chlorides and bromides, the gap in r²SCAN with a U was up to 1.5 eV too narrow.", "r²SCAN+U+rVV10 can choose the wrong magnetic order, or give one to a crystal that really has none.", "With a U, an order of the d orbitals can distort a crystal far more than it really does."], "caution": "Some of these results are doubtful; see the notes after them.", "values": {"neel_temperature_K": null, "mean_field_temperature_K": null, "curie_weiss_temperature_K": -4.1, "model_keeps_the_order": false, "magnon_bandwidth_meV": null, "mean_spins_with_what_they_induce_μB": {"Co": 3.0}, "chief_couplings": [{"pair": "Co–Co", "distance_Å": 5.68, "neighbours": 2, "spins": "opposed", "J_meV": -0.02}, {"pair": "Co–Co", "distance_Å": 6.04, "neighbours": 2, "spins": "parallel", "J_meV": -0.02}, {"pair": "Co–Co", "distance_Å": 6.07, "neighbours": 4, "spins": "parallel", "J_meV": -0.04}, {"pair": "Co–Co", "distance_Å": 8.26, "neighbours": 2, "spins": "opposed", "J_meV": -0.13}, {"pair": "Co–Co", "distance_Å": 8.3, "neighbours": 2, "spins": "opposed", "J_meV": -0.16}, {"pair": "Co–Co", "distance_Å": 8.3, "neighbours": 2, "spins": "opposed", "J_meV": -0.12}]}, "structure": {"cell": {"a": 6.042, "b": 10.537, "c": 11.353, "beta": 90.42}, "sites": [["Co", "4e", 0, 0.0004, 0.25], ["Pt", "4e", 0, 0.3333, 0.25], ["Cl", "8f", 0.1473, 0.1738, 0.3691], ["Cl", "8f", 0.1654, 0.4881, 0.3686], ["Cl", "8f", 0.1856, 0.1617, 0.8679]], "relaxed_in": "r²SCAN+U+rVV10 (U = 2.3 eV on Co)", "starting_structure": "a guess, made by putting other elements into another crystal's structure, and relaxing or resizing it with learned potentials"}, "ground_state": {"method": "r²SCAN+U+rVV10", "program": "dft", "energy_above_hull_meV_per_atom": 0, "magnetic_order": "antiferromagnetic"}, "notes_on_the_results": {"notes": ["They are fitted to E = −Σ J e·e over pairs of unit vectors, so a positive J favours parallel spins. There are 6 couplings, out to 8.3 Å, which take in those of longer bonds. The fit misses the energies by 0.00 meV per spin, where those energies span 0.85 meV per spin.", "All of one atom's couplings add up to: Co +0.64 meV. In such a sum each counts as positive where it favours this order. In the model, parallel spins lie 0.85 meV per spin above this order, with the structure held.", "Cooled in UppASD, the model ends in a spiral or canted state, 0.01 meV per spin below this order. That gain is 4.3% of the cooled state's energy. In that state the Co–Co pairs at 6.07 Å that are parallel in this order have a mean cosine of +0.45, and the Co–Co pairs at 8.26 Å that are opposed in this order have a mean cosine of −0.68.", "In a classical Monte Carlo (UppASD) the cooled state orders at 1.6 K, against 2.5 K in mean field. Since that state isn't the collinear order that was calculated, neither of its temperatures is given as a value. The order's stiffness depends on distant couplings, which stand in for all longer ones, so the Monte Carlo's figure is rough.", "The remaining notes are on the crystal's structure and ground state.", "The crystal's relaxation began in space group P-31c with 16 atoms in the primitive cell, and didn't keep that symmetry."]}, "run_times": {"this_property": ["r²SCAN+U+rVV10 single point, 15 runs (spin-polarised): from 11 s (16 atoms, 30 k-points) to 38 s (32 atoms, 16 k-points) on 16 vCPUs (Intel Xeon), summing to 7.0 min.", "UppASD, classical Heisenberg Monte Carlo temperature scan with the model's ground state (2 spins and 14 couplings per cell, supercells of some thousands of spins): 16 s on 16 vCPUs (Intel Xeon).", "Together these used 1.9 vCPU-hours."]}}